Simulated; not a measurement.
{"formula": "SmAgAs2", "space_group": "Pnma", "property": "Bader charges", "method": {"name": "r²SCAN, with Bader's analysis of the density", "program": "our DFT code", "known_error": "In our tests on ten compounds of lanthanides with 4f in the core, our DFT code's charge on the lanthanide was 0.03 to 0.08 e higher than VASP's, and no other element's differed by more."}, "notes": ["Sites are numbered by element in the order of the structure's list, and are given only where an element's atoms differ by 0.05 e or more.", "A Bader charge is not an oxidation state: in a salt it's usually smaller, and in an alloy it also counts how the atoms share the space.", "Our own script averages the atoms' charges, and gives any maximum of the density on a bond between two like atoms of a non-metal or metalloid to those atoms.", "Electrons between the atoms, as in an electride, count as an atom's unless the density has a maximum there.", "The remaining notes are on the crystal's structure and ground state.", "Sm is calculated as trivalent, with its 4f electrons held in the core, so their moment and levels are left out. Its PAW file is pslibrary's, regenerated with an added f projector that was set by agreement with VASP."], "structure": {"cell": {"a": 21.194, "b": 3.994, "c": 4.03}, "sites": [["Sm", "4c", 0.1143, 0.25, 0.2287], ["Ag", "4c", 0.2501, 0.25, 0.7272], ["As", "4c", 0.0017, 0.25, 0.7024], ["As", "4c", 0.3402, 0.25, 0.2281]], "relaxed_in": "r²SCAN", "starting_structure": "a calculated one from the Materials Project"}, "values": {"mean_charges_e": {"Sm": 1.66, "Ag": 0.01, "As": -0.83}, "charges_of_unlike_sites_e": {"As1": -0.59, "As2": -1.08}, "mean_basin_volumes_Å3": {"Sm": 18.4, "Ag": 17.9, "As": 24.5}}, "ground_state": {"method": "r²SCAN", "program": "our DFT code", "energy_above_hull_meV_per_atom": 5, "magnetic_order_without_4f_moments": "none"}, "run_times": {"this_property": ["Our DFT code, r²SCAN single point with Bader charges (16 atoms, 264 k-points): 26 s on 16 vCPUs (AMD EPYC)."]}}